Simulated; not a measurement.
{"formula": "DyNi10Si2", "space_group": "P4/nmm", "property": "optical response and colour of a metal", "method": {"name": "r²SCAN", "program": "our DFT code", "known_error": "In our tests on 21 metals, its reflectance near 633 nm missed the measured one by 4 percentage points in the median, but by 19 to 28 in copper, TiN and AuAl₂, and in an earlier test by 38 in VN."}, "notes": ["The spectrum is that of independent particles, without local fields or spin–orbit coupling. The free electrons' damping isn't calculated, but taken as 0.1 eV. The transitions between bands are smeared by 0.1 eV, and their lifetimes, which would smooth peaks and dips, are left out.", "A reflectance is a flat surface's at normal incidence, and the colour is that of its mirror reflection in daylight. They and ε are means over polarisations. The film is free-standing and has that mean ε, and the sunlight is AM1.5G. The sphere is far smaller than the wavelength, and a value for a range is a mean over photon energy.", "These are the figures of the magnetic order that is given, and can change much with that order. The plasma energy and colour can be far off if the moments are false. The 4f electrons of Dy are held in the core, so every transition from or to them is missing.", "The lowest plasmon is taken as the first energy at which ε₁ rises through zero with an ε₂ under 2, or under 5 if that zero is sharp. The strongest peak of energy loss can lie far higher. Over 8 eV ε₁ often grazes zero, so the plasmon can be many eV wide, and another zero could have counted. Its energy hasn't been tested against measurement.", "The remaining notes are on the crystal's structure and ground state.", "Dy is calculated as trivalent, with its 4f electrons held in the core, so their moment and levels are left out. Its PAW file is pslibrary's, regenerated with an added f projector that was set by agreement with VASP."], "caution": "The crystal's structure or ground state is in some doubt; see the notes after the results.", "structure": {"origin_choice": 2, "cell": {"a": 8.097, "c": 4.626}, "sites": [["Dy", "2c", 0.25, 0.25, 0.2188], ["Ni", "4d", 0, 0, 0], ["Ni", "8i", 0.25, 0.0249, 0.7279], ["Ni", "8i", 0.25, 0.6037, 0.2376], ["Si", "4e", 0, 0, 0.5]], "relaxed_in": "r²SCAN", "starting_structure": "a measured one from the Crystallography Open Database"}, "values": {"unscreened_plasma_energy_of_free_electrons_eV": 2.48, "least_unscreened_plasma_energy_over_polarisations_eV": 2.12, "polarisation_of_plasmon_and_onset": "across c", "lowest_plasmon_eV": 15.79, "interband_onset_eV": null, "reflectance_percent": {"450 nm": 59, "550 nm": 60, "633 nm": 61, "650 nm": 61}, "permittivity_at_633_nm": {"ε1": -5.4, "ε2": 23}, "interband_ε2": {"0.5 eV": 93, "0.75 eV": 67, "1 eV": 46, "1.25 eV": 35, "1.5 eV": 29, "2 eV": 23, "3 eV": 12, "5 eV": 5.8}, "plasmonic_quality_−ε1/ε2_at_633_nm": 0.23, "colour_CIELAB": {"L*": 82, "a*": 0, "b*": 1, "C*": 1}, "sunlight_absorbed_by_an_opaque_piece_percent": 36, "daylight_through_a_10_nm_film_percent": 20, "width_of_hyperbolic_range_eV": 0.0, "absorption_of_a_small_sphere_in_water_um2_per_um3": {"400 to 700 nm": 15, "700 to 1350 nm": 4.4}, "mean_interband_ε2_from_800_to_2500_nm": 50}, "ground_state": {"method": "r²SCAN", "program": "our DFT code", "energy_above_hull_meV_per_atom": 13, "magnetic_order_without_4f_moments": "antiferromagnetic", "kind_of_order_is_decided_in_this_method": false}, "notes_on_the_results": {"notes": ["The free electrons' plasma energy is 2.48 eV (2.6 across c and 2.1 along c). The plasmon is given for light polarised across c, where the crystal conducts best. That polarisation's ε₁ first rises through zero at 6.25 eV, but with an ε₂ of 4.6 that is too damped to count as a plasmon. With such a loss a zero counts only if its width is under a fifth of its energy, and this one's width is 5.80 eV. The lowest zero that is sharp, or has little loss, is the plasmon at 15.79 eV.", "For light polarised across c, the ε₂ of the transitions between bands is already over 1 at 0.3 eV, the lowest energy that is looked at, so no onset is given. A clear window, in which it stays under 1 just above the plasmon, is looked for only where the plasmon lies under 5 eV.", "At 633 nm, depending on the polarisation, it reflects 59% across c and 63% along c, a contrast of 3 points by the unrounded values.", "The absorption of a small sphere of it in water has no strong, clear peak between 0.5 and 5 eV, but rises to 78 μm² per μm³ by 5 eV. The sphere's plasmon needs ε₁ near −3.5 and a small ε₂.", "From 6.26 eV to 6.94 eV, ε₁ is negative for one polarisation and positive for another, and that is the widest of several such stretches. But to count as hyperbolic it has to be larger in size than ε₂ in both, and no such range is 0.05 eV wide. Within that stretch it comes nearest at 6.60 eV, where ε is 0.43 + 4.7i across c and −0.79 + 4.5i along c.", "The remaining notes are on the crystal's structure and ground state.", "The magnetic order is undecided, since the lowest states are too close to rank with confidence. DFT often gives a metal weak moments, outside its 4f shells, that the real one lacks, so this one's may not be real. In the real crystal, ordered 4f spins can induce such weak moments, and set their order."]}, "run_times": {"this_property": ["Our DFT code, r²SCAN single point with independent-particle optics (26 atoms, 300 k-points, 150-point k-mesh for the optics, 409 bands, k·p interpolation between the k-points, spin-polarised): 6.0 min on 16 vCPUs (AMD EPYC)."]}}